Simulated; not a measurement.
{"formula": "ZrTaFeRu", "space_group": "P4mm", "property": "magnetocrystalline anisotropy and orbital moments", "method": {"name": "r²SCAN with spin–orbit coupling, in the projected form, by second variation, summed by tetrahedra", "program": "dft", "known_error": "On 20 ferromagnetic metals in our tests, given their measured structures and orders, it had the measured easy direction for 16 and the anisotropy constant within a factor of two for 10, but another order can reverse its sign. r²SCAN has no unique form for spins that can tilt. On 60 random magnets with small cells, in the DFT code but with smearing, older PAW data and coarser k-meshes, the spin–orbit part in its multicollinear form, which we trust less, differed from the projected form's by a median of 21%, and had the other sign for 6. In the projected form, second variation came within 10% of self-consistent runs for 56 of the 58 of those that had both."}, "notes": ["With so heavy an element, second variation can be a third off a self-consistent result.", "The anisotropy is for 0 K, and includes the dipolar energy. We haven't tested the orbital moments against measurements.", "The remaining notes are on the crystal's structure and ground state.", "r²SCAN puts the magnetic metals Cr, Fe and Co too low in energy beside many of their compounds, so one that has been made can seem unstable, most of all where that element is among its competing phases.", "r²SCAN can give a metal moments that are too large, or that the real one lacks, and can choose the wrong order."], "caution": "Some of these results are doubtful; see the notes after them.", "structure": {"cell": {"a": 3.149, "c": 6.43}, "sites": [["Zr", "1a", 0, 0, 0], ["Ta", "1a", 0, 0, 0.4854], ["Fe", "1b", 0.5, 0.5, 0.2618], ["Ru", "1b", 0.5, 0.5, 0.7294]], "relaxed_in": "r²SCAN", "starting_structure": "a calculated one from the Alexandria database"}, "values": {"anisotropy_constant_MJ_per_m3": -0.039, "anisotropy_energy_meV_per_magnetic_atom": -0.015, "easy_plane_at_right_angles_to": "c", "direction_is_clear_of_the_k_point_error": false, "spin_magnetisation_T": 0.19, "orbital_moments_μB": {"spins along c": {"Zr": -0.006, "Ta": -0.008, "Fe": 0.044, "Ru": -0.002}, "spins along a": {"Zr": -0.013, "Ta": -0.006, "Fe": 0.038, "Ru": 0.006}}}, "ground_state": {"method": "r²SCAN", "program": "dft", "energy_above_hull_meV_per_atom": 87, "magnetic_order": "ferromagnetic"}, "notes_on_the_results": {"notes": ["Spin–orbit coupling is added to the collinear state by second variation. In r²SCAN the spin moments within atomic spheres are Zr −0.18, Ta −0.21, Fe 1.74, Ru 0.05 μB.", "The spins come out lying in the plane at right angles to c. Along c they cost 0.0154 meV per magnetic atom more, so K = −0.039 MJ/m³, to within about 0.083 from the k-points and how they are summed. K is too near its error, so which direction is easier isn't settled.", "In meV per magnetic atom, the energy along a less that along c is made of +0.0201 from spin–orbit coupling in second variation with smearing, −0.0235 from removing the smearing and −0.0120 from the dipolar fields between the atoms (without a sample's shape). Half the change in each element's spin–orbit energy is Zr +0.0226, Ta −0.0006, Fe −0.0210, Ru −0.0135. That splits what two elements cause together equally between them, and would add up to the first part if second order were exact. Here the shares add up to −0.0125, which is far from it, so they are at best a rough guide to which element causes the anisotropy.", "Orbital moments are means over a site's atoms, projected on orthogonalised (Löwdin) atomic orbitals, in second variation, and positive where parallel to the atom's spin.", "The anisotropy field 2|K|/M would be 0.51 T, but no field, magnetic hardness or energy product is given as a value, since K's sign isn't settled.", "The dipolar part is summed over the spin density of the run without spin–orbit coupling. It leaves out each atom's field on itself, taking an atom to be all the points that lie nearest to it. With touching spheres as the atoms, it would be −0.0112 meV per magnetic atom, in place of −0.0120.", "In its projected form, r²SCAN sees the spin density only along the direction that is being tested, so a tilt of the spins away from that direction has no exchange field.", "By the DFT code's own check, second variation's spin–orbit part may be off even in sign, through terms of higher order in the coupling or too coarse a k-mesh.", "The finest k-mesh has 15,552 points. The directions' energies are summed on it by tetrahedra, which have no smearing but converge more slowly with the k-mesh. The density, the spin and orbital moments and the elements' shares have a Gaussian smearing of 0.1 eV. The PAW data and the cutoff, of 561 eV, are the defaults of the DFT code."]}, "run_times": {"this_property": ["r²SCAN single point (4 atoms, 576 k-points, spin-polarised): 14 s on 4 vCPUs (Intel Xeon).", "NumPy and SciPy, dipolar sum over the spin density: 1 s on 4 vCPUs (Intel Xeon).", "r²SCAN single point with force-theorem magnetic anisotropy, continued from the converged state, 2 runs (4 atoms, 576 k-points, spin-polarised): 2.1 min (4,608-point k-mesh for the non-self-consistent bands) and 4.6 min (15,552-point k-mesh for the non-self-consistent bands) on 4 vCPUs (Intel Xeon).", "Together these used 28 vCPU-minutes."]}}